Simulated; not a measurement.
{"formula": "KAuPSe2S", "space_group": "C2/m", "property": "effective masses", "method": {"name": "r²SCAN+rVV10 without spin–orbit coupling or phonons, as the bare bands' conductivity masses, averaged over each edge's carriers at 300 K", "program": "The DFT code and BoltzTraP2 26.3.1", "known_error": "In our tests against HSE06 with spin–orbit coupling, r²SCAN's mean masses were 8% off for the electrons of 12 semiconductors and 13% off for the holes of nine, which were mostly too light."}, "notes": ["A carrier's mass is the harmonic mean over directions.", "The distance to the next band is the least at one k-point, among the states within 0.1 eV of the edge.", "Spin–orbit coupling on its heavy atoms can change the masses markedly.", "Coordinates of k are in the reciprocal axes of the conventional cell.", "The remaining notes are on the crystal's structure and ground state.", "The gap in r²SCAN+rVV10 is typically 20 to 30% too narrow, by our tests."], "values": {"electron_mass_mₑ": 0.34, "electron_masses_by_direction_mₑ": {"along b": 0.18, "along c": 0.43, "normal to the bc plane": 1.1}, "electron_density_of_states_mass_mₑ": 0.66, "effective_density_of_conduction_states_at_300_K_per_cm3": 1.3e+19, "conduction_bottom_at": "near k = (0.35, 0, −0.51)", "distance_to_the_next_conduction_band_eV": 0.54, "hole_mass_mₑ": 0.82, "hole_masses_by_direction_mₑ": {"along b": 0.42, "at 10° from the normal to the ab plane": 1.5, "at 10° from a": 1.8}, "hole_density_of_states_mass_mₑ": 1.6, "effective_density_of_valence_states_at_300_K_per_cm3": 5e+19, "valence_top_at": "near k = (0.44, 0, −0.23)", "distance_to_the_next_valence_band_eV": 0.22}, "structure": {"cell": {"a": 11.931, "b": 7.139, "c": 8.058, "beta": 115.17}, "sites": [["K", "4i", 0.2005, 0, 0.7569], ["Au", "4g", 0, 0.2327, 0], ["P", "4i", 0.4768, 0, 0.3489], ["Se", "8j", 0.0779, 0.244, 0.3297], ["S", "4i", 0.2949, 0, 0.2021]], "relaxed_in": "r²SCAN+rVV10", "starting_structure": "a calculated one from the Open Quantum Materials Database"}, "ground_state": {"method": "r²SCAN+rVV10", "program": "dft", "energy_above_hull_meV_per_atom": 3, "magnetic_order": "none"}, "run_times": {"this_property": ["r²SCAN+rVV10 single point with band energies, 6 runs (12 atoms, 30 k-points): from 7 s (bands at 48 k-points) to 33 s (bands at 246 k-points) on 16 vCPUs, summing to 2.5 min.", "r²SCAN+rVV10 single point with band energies (12 atoms, 30 k-points, bands at 2 k-points): 11 s on 4 vCPUs (Intel Xeon).", "BoltzTraP2, band interpolation and Boltzmann transport (12 atoms, 4 bands, 740 irreducible k-points): 26 s on 4 vCPUs (AMD EPYC).", "Together these used 43 vCPU-minutes."]}}